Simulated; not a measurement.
{"formula": "HfPdAl2", "space_group": "Cmcm", "property": "plasma frequency and Fermi velocity", "method": {"name": "r²SCAN", "program": "The DFT code and BoltzTraP2 26.3.1", "known_error": "In our tests on 28 metals, its plasma frequencies missed the measured ones by 13% in the median and were mostly too high, most of all in the magnets Fe and FeSn, at 1.7 and 2.6 times the measured."}, "notes": ["BoltzTraP2 interpolated the bands from 684 irreducible k-points. The sums over the Fermi surface are at 300 K, without spin–orbit coupling. The plasma frequency is Drude's, unscreened. All electrons are taken to have one mean free path λ, which isn't calculated. Correlations that make electrons heavier are left out."], "values": {"plasma_frequency_eV": 4.05, "rms_fermi_velocity_1e5_m_per_s": 5.75, "resistivity_times_mean_free_path_1e-16_ohm_m2": 18.1, "lowest_plasma_frequency_eV": 3.79, "highest_plasma_frequency_eV": 4.4, "resistivity_times_mean_free_path_along_best_axis_1e-16_ohm_m2": 15.2, "resistivity_times_mean_free_path_along_worst_axis_1e-16_ohm_m2": 20.3}, "structure": {"cell": {"a": 4.196, "b": 9.823, "c": 6.501}, "sites": [["Hf", "4c", 0, 0.0698, 0.25], ["Pd", "4c", 0, 0.7909, 0.25], ["Al", "8f", 0, 0.3683, 0.0488]], "relaxed_in": "r²SCAN", "starting_structure": "a calculated one from the Alexandria database"}, "ground_state": {"method": "r²SCAN", "program": "dft", "energy_above_hull_meV_per_atom": 47, "magnetic_order": "none"}, "notes_on_the_results": {"notes": ["The plasma frequency is 4.40 eV along b, 3.94 along a and 3.79 along c, with a root mean square of 4.05. On their own k-mesh, these sums have 0.32 states per eV and atom at the Fermi level.", "The resistivity times λ is 15.2 × 10⁻¹⁶ Ω m² along b, 19.8 along c and 20.3 along a, with a harmonic mean of 18.1."]}, "run_times": {"this_property": ["r²SCAN single point with band energies (8 atoms, 320 k-points, bands at 108 k-points): 16 s on 4 vCPUs (Intel Xeon).", "r²SCAN single point with band energies, 4 runs (8 atoms, 320 k-points): from 7 s (bands at 684 k-points) to 11 s (bands at 320 k-points) on 16 vCPUs (AMD EPYC), summing to 37 s.", "BoltzTraP2, band interpolation and Boltzmann transport, 3 runs (8 atoms, 4 bands): from 6 s (108 irreducible k-points) to 7 s (684 irreducible k-points) on 4 vCPUs (Intel Xeon), summing to 20 s.", "Together these used 12 vCPU-minutes."]}}